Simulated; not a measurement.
{"formula": "Th3PuO8", "space_group": "R-3m", "property": "relaxed structure and formation energy", "method": {"name": "r²SCAN", "program": "dft", "known_error": "On compounds of Pa to Cm in our tests, with or without rVV10, it missed over 50 measured formation enthalpies by 0.07 to 0.08 eV per atom and 147 volumes by 2.2% on average."}, "notes": ["A learned potential took the relaxation's first steps, and DFT finished it. No distortion of lower symmetry was looked for, except any that an order of spins or orbitals brings, so the crystal may be unstable against one.", "The values with spin–orbit coupling rest on a further run, with no atom moved and the spins started along c. All the others leave it out. With Pa to Cm we haven't tested the coupling's effect on the formation energy against measurement, and it can differ much between functionals and between programs.", "The hull is built from a list of measured and predicted phases of these elements, in the same method. Most of those were relaxed by a learned potential and then loosely by DFT, which in a few left the potential's cell as it was.", "In our tests the cohesive energies of Th to Cm missed by up to 1 eV per atom.", "The density takes Pu's mass number as 244.", "A label such as Th1 counts that element's sites, in the structure's order.", "The formation energy is relative to fcc Th, distorted δ-Pu (not its usual form, antiferromagnetic in r²SCAN, unlike the real metal) and O₂ molecules.", "A partly filled 5f shell has several states in r²SCAN, and a calculation can end in one that is up to 0.1 eV per atom above the lowest, with another gap and another ranking of the magnetic orders.", "The moments on plutonium are the spins alone, without the orbital moment, which opposes the spin and is usually as large or larger. The real moments on plutonium, and their order, may be quite different, or they may vanish.", "Thorium and plutonium have no stable isotopes, so this crystal is radioactive.", "With spin–orbit coupling a gap in r²SCAN is usually too narrow, so it needn't be nearer the real one than the gap without.", "r²SCAN can choose the wrong magnetic order, or give one to a crystal that really has none."], "caution": "Some of these results are doubtful; see the notes after them.", "structure": {"cell": {"a": 3.911, "c": 38.822}, "sites": [["Th", "3a", 0, 0, 0], ["Th", "6c", 0, 0, 0.2484], ["Pu", "3b", 0, 0, 0.5], ["O", "6c", 0, 0, 0.0635], ["O", "6c", 0, 0, 0.1858], ["O", "6c", 0, 0, 0.312], ["O", "6c", 0, 0, 0.4396]], "relaxed_in": "r²SCAN", "before_relaxation": {"source": "a guess, made by putting other elements into another crystal's structure, and relaxing or resizing it with learned potentials", "space_group": "R-3m", "cell": {"a": 3.937, "c": 38.507}, "sites": [["Th", "3a", 0, 0, 0], ["Th", "6c", 0, 0, 0.2484], ["Pu", "3b", 0, 0, 0.5], ["O", "6c", 0, 0, 0.0637], ["O", "6c", 0, 0, 0.1859], ["O", "6c", 0, 0, 0.3121], ["O", "6c", 0, 0, 0.4395]]}}, "values": {"formation_energy_eV_per_atom": -4.029, "energy_above_hull_meV_per_atom": 12, "cohesive_energy_eV_per_atom": 7.68, "band_gap_eV": 1.34, "gap_is_direct": false, "least_direct_gap_eV": 1.49, "density_g_per_cm3": 10.35, "volume_Å3_per_atom": 14.28, "magnetic_order": "ferromagnetic", "kind_of_order_is_decided_in_this_method": false, "net_moment_μB_per_formula_unit": 4.0, "formation_energy_with_spin_orbit_eV_per_atom": -4.034, "band_gap_with_spin_orbit_eV": 1.21, "dimensions_of_bonding": 3, "is_polar": false, "nearest_neighbours_Å": {"Pu–O": 2.35, "Th–O": 2.4}, "neighbours": {"Th1 and Th2": "8 O at 2.40 to 2.47 Å [ThO₈ cube]", "Pu": "8 O (2 at 2.35 and 6 at 2.38 Å) [PuO₈ cube]", "O1 and O3": "4 Th at 2.40 to 2.47 Å", "O2": "3 Pu at 2.38 Å and 1 Th at 2.43 Å", "O4": "1 Pu at 2.35 Å and 3 Th at 2.41 Å"}, "shortest_distances_of_other_pairs_Å": {"Th–Pu": 3.9, "Th–Th": 3.91, "Pu–Pu": 3.91}, "lowest_mixture_of_other_formulas": [{"formula": "ThO2", "space_group": "Fm-3m", "share_of_atoms": 0.75, "formation_energy_eV_per_atom": -4.194, "structure_is_from": "the Materials Project"}, {"formula": "PuO2", "space_group": "Fm-3m", "share_of_atoms": 0.25, "formation_energy_eV_per_atom": -3.581, "structure_is_from": "the Materials Project"}], "energy_above_that_mixture_meV_per_atom": 12}, "notes_on_the_results": {"notes": ["Opposed spins lay about as low or lower in the rougher runs, and that order may not have been relaxed in the structure by which parallel spins then gained, so the kind of order isn't decided.", "Through its 8 O, Th1 shares edges with 12 Th. Through its 8 O, Th2 shares edges with 9 Th and 3 Pu. Through its 8 O, Pu shares edges with 6 Th and 6 Pu.", "Another structure of this formula, one built by analogy in space group Cmmm, lies 10 meV per atom above the crystal.", "The relaxed crystal is itself among the listed phases, one built by analogy with a form of CeTh₃O₈.", "Its orbitals stay ordered only under a strain of 1.5%, more than they cause, so that was kept, and its energy is a little above its minimum.", "A distortion to a lower symmetry strains the crystal by up to 1.1%, which is averaged out in the structure that is given. Before that averaging, Pu has 8 O (2 at 2.35, 4 at 2.36 and 2 at 2.40 Å).", "The band gap is indirect, from Γ to a point near k = (0.33, 0.33, 0.33). Both edges of the gap belong to the majority spin. The least direct gap within one spin lies at the zone-boundary point k = (0, 0.5, 1). r²SCAN puts the filled 5f levels of plutonium too high and the empty ones too low, so the real gap may be much wider than r²SCAN's, as it was by 1.5 to 2 eV in our tests of three dioxides. Here k is in the reciprocal axes of the conventional cell.", "A run with spin–orbit coupling can settle in several states, so it was started both afresh and from the saved density of a run without the coupling. The two ended 2 meV per Pu atom apart, which is too close to rank. The values with the coupling are those of the start from the density, and the fresh start had a gap of 0.78 eV. These starts can't rule out a still lower state. Each run that read the density was on the DFT code, and its time includes a repeat of the run that saved it."]}, "run_times": {"relaxation_and_ground_state": ["The learned potential PET-OMat, first guess at the structure, which DFT may not use (12 atoms): 9 s on 4 vCPUs (AMD EPYC).", "r²SCAN single point, 11 runs (spin-polarised): from 16 s (12 atoms, 64 k-points) to 4.2 min (12 atoms, 98 k-points, light settings) on 4 vCPUs (Intel Xeon), summing to 14 min.", "r²SCAN single point, 14 runs (spin-polarised): from 29 s (24 atoms, 64 k-points, light settings) to 6.1 min (24 atoms, 50 k-points, light settings) on 16 vCPUs (Intel Xeon), summing to 30 min.", "r²SCAN relaxation, 6 runs (spin-polarised): from 73 s (12 atoms, 256 k-points, 6 steps) to 12 min (24 atoms, 30 k-points, 9 steps) on 16 vCPUs (Intel Xeon), summing to 38 min.", "r²SCAN relaxation, with its SCF unconverged, 3 runs (spin-polarised): from 66 s (12 atoms, 120 k-points) to 2.0 min (24 atoms, 32 k-points) on 16 vCPUs (Intel Xeon), summing to 4.6 min.", "r²SCAN single point with band energies, 2 runs (12 atoms, 240 k-points, spin-polarised): 3.0 min (bands at 27 k-points) and 5.0 min (bands at 114 k-points) on 16 vCPUs (Intel Xeon).", "r²SCAN single point with band energies (12 atoms, 36 k-points, bands at 15 k-points, spin-polarised): 99 s on 4 vCPUs (Intel Xeon).", "r²SCAN+SOC single point with band energies, 2 runs (12 atoms, 36 k-points): 2.9 min (bands at 15 k-points) and 6.8 min (with a search for the band edges over many further k-points) on 16 vCPUs (Intel Xeon).", "r²SCAN+SOC single point with band energies, 2 runs (12 atoms, 36 k-points): 5.8 min (bands at 15 k-points) and 21 min (with a search for the band edges over many further k-points) on 4 vCPUs (Intel Xeon).", "Together these used 27 vCPU-hours."]}}